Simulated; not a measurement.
{"formula": "KZrTe2", "space_group": "R3m", "property": "magnetic ground state among collinear orders", "method": {"name": "r²SCAN+rVV10", "program": "dft", "known_error": "On metals with no moment on V to Ni or in an f shell in our tests, it told rightly whether a magnet has a net moment or is an antiferromagnet in 4 of 7, gave moments to 7 of 18 that have no magnetic order, and made weak magnets' moments several times too large. Its competing phases and elements may have used any of our builds. Put on one zero, their energies agreed within 0.13 meV per atom in nine of ten, but about one magnetic run in fifty ended in another state."}, "notes": ["The moments are spins alone, and a site's is that within a sphere whose radius is about 0.4 of its atom's shortest bond.", "The values with spin–orbit coupling rest on a further run, with no atom moved and the spins started along c. All the others leave it out.", "The polarisation is averaged over about 0.1 eV."], "caution": "Some of these results are doubtful; see the notes after them.", "structure": {"cell": {"a": 4.122, "c": 25.295}, "sites": [["K", "3a", 0, 0, 0], ["Zr", "3a", 0, 0, 0.1684], ["Te", "3a", 0, 0, 0.5701], ["Te", "3a", 0, 0, 0.7662]], "relaxed_in": "r²SCAN+rVV10", "starting_structure": "a calculated one from the Alexandria database"}, "values": {"magnetic_order": "ferromagnetic", "kind_of_order_is_decided_in_this_method": false, "net_moment_μB_per_formula_unit": 0.16, "magnetisation_T": 0.015, "site_moments_μB": {"Zr": 0.1}, "spin_polarisation_at_fermi_level_percent": 7, "with_spin_orbit": {"sizes_of_spin_moments_μB": {"Zr": 0.21}, "net_spin_moment_μB_per_formula_unit": 0.34}, "without_it_on_the_same_k_points": {"sizes_of_spin_moments_μB": {"Zr": 0.21}, "net_spin_moment_μB_per_formula_unit": 0.34}, "list_of_orders": [{"order": "parallel spins (0.2 μB on Zr)", "energy_meV_per_magnetic_atom": -7.8}, {"order": "spins opposed in all of the Zr–Zr pairs at 8.76 Å (0.2 μB on Zr)", "energy_meV_per_magnetic_atom": -5.3}, {"order": "no moments", "energy_meV_per_magnetic_atom": 0}]}, "ground_state": {"method": "r²SCAN+rVV10", "program": "dft", "energy_above_hull_meV_per_atom": 22}, "notes_on_the_results": {"notes": ["By their coarse meshes of k-points, the list's energies can be several meV off.", "Another structure of this formula, one built by analogy with a form of KZrS₂, in space group R-3m, lies 8 meV per atom below the crystal.", "The magnetic order is undecided, since the lowest states are too close to rank with confidence. The values are for one of them. DFT often gives a metal weak moments that the real one lacks, so this one's may not be real.", "This is the lowest state found from six collinear starts. The list's distances and energies, per Zr, are from rougher runs with fewer k-points, on the structure relaxed from parallel spins. With the two compared states relaxed and with the full k-points, the best other state, which has no moments, lies 0.2 meV per Zr higher.", "Its states at the Fermi level have no value with spin–orbit coupling, since the ground state and the further runs with it and without it don't all have the same net moment, which may or may not be the coupling's doing."]}}